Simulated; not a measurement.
{"material": "amorphous Ge₃₄Sb₂₈Te₃₈", "family": "infrared chalcogenide glasses", "design": {"base": "Ge", "second": "Sb", "second_percent": 28, "third": "Te", "third_percent": 38, "fourth": null, "fourth_percent": 0}, "nominal_atomic_percent": {"Ge": 34.0, "Sb": 28.0, "Te": 38.0}, "method": "One cell of this glass, which learned potentials quenched from the melt and DFT then relaxed. One cell's values scatter about the glass's. The melts were cooled under a load, which was chosen to bring six trial glasses near their measured densities. So fast a quench leaves more disorder than a real glass has, and the composition may really crystallise or unmix. VASP then calculated the cells in r²SCAN+rVV10 at one k-point, without spin. A cell counts as relaxed if no force is over 0.15 eV/Å. A learned potential proposes how the ions follow a strain or a field, and directions in which it slides are pinned. That can leave one cell's modulus a fifth too high. The moduli are Voigt's averages, an upper bound. Neighbours are counted within 0.4 Å of the sum of their covalent radii but not across four-membered rings, and their means are over the atoms. The mean bond length averages each kind of bond's median. The formation energy is from the elements' crystals and molecules, whose runs had their own cutoff and k-meshes, with no correction. The electrons' responses are plain r²SCAN's. The spectrum is of independent electrons on a finer mesh, with the empty bands raised by HSE06's shift. Tauc's line is fitted where α is 100,000 to 400,000 per cm. The index is at 1550 nm, from that spectrum alone. The index leaves out the defects' absorption, below the Tauc gap or under 0.25 eV in r²SCAN. A nearly gapless cell's index can be a fifth from the others'.", "check_against_measurements": {"summary": "Against measurements on chalcogenide films and glasses, this method's mean error, and its root-mean-square error in a change, were: density 3% low and 4% (32 cases, and 1 with no value); Young's modulus 14% low and 20% (32 cases); index 7% high and 11% (18 cases); dielectric constant κ 4% high and 24% (8 cases, and 2 with no value); Tauc gap 22% low and 29% (27 cases). Over amorphous materials of all sorts, they were 1% high and 2% for 50 bond lengths, and 1% high and 13% for 53 coordination numbers. Between like materials the Tauc gap did no better than predicting no change. There were too few cases to judge dielectric constant κ. No formation energy or thermal conductivity was compared.", "properties": {"density": {"bar": "met", "least_change_taken_as_resolved": "10%"}, "Young's modulus": {"bar": "missed, with an error in a change of 20%, against a bar of 13% and 44% for predicting no change", "least_change_taken_as_resolved": "22%"}, "refractive index": {"bar": "missed, with an error in a change of 11%, against a bar of 3.5% and 22% for predicting no change", "least_change_taken_as_resolved": "13%"}, "mean bond length": {"bar": "missed, with an error in a change of 2.7% among films, against a bar of 2% and 22% for predicting no change", "least_change_taken_as_resolved": "4%"}, "mean coordination number": {"bar": "missed, with an error in a change of 13% (15% among films), against a bar of 10% and 69% for predicting no change", "least_change_taken_as_resolved": "17%"}}, "failed": {"Tauc gap, between like materials": "an error in a change of 29%, against a bar of 9% and 24% for predicting no change"}}, "atoms_in_the_cell": {"Ge": 34, "Sb": 28, "Te": 38}, "density_g_per_cm3": 5.587, "youngs_modulus_gpa": 24.787, "mean_coordination": 3.14, "mean_bond_length_angstrom": 2.727, "formation_energy_ev_per_atom": 0.083, "refractive_index": 5.154, "tauc_gap_ev": 0.323, "bulk_modulus_gpa": 20.892, "shear_modulus_gpa": 9.517, "hse06_gap_between_levels_at_gamma_ev": 0.631, "failures": ["It gave no response to a field. The electrons didn't reach self-consistency."], "structure_from_the_learned_potential": {"cubic_cell_side_angstrom": 14.609, "positions_angstrom": {"Ge": [[13.664, 4.883, 0.217], [10.591, 1.122, 11.034], [1.3, 5.956, 8.379], [3.172, 11.131, 2.013], [0.127, 1.733, 9.756], [14.289, 9.057, 9.193], [11.171, 1.125, 8.627], [1.32, 5.739, 14.329], [14.544, 3.847, 2.272], [2.573, 9.314, 12.684], [2.14, 3.402, 5.386], [2.667, 0.806, 2.904], [13.993, 14.002, 9.834], [4.473, 7.746, 11.928], [11.858, 6.678, 0.537], [1.429, 9.466, 5.612], [2.571, 1.702, 9.104], [10.611, 12.228, 8.798], [11.397, 8.539, 5.315], [8.582, 14.436, 11.615], [8.38, 4.671, 2.447], [13.325, 2.289, 3.66], [1.047, 8.195, 14.301], [12.297, 8.113, 7.654], [7.123, 14.209, 9.638], [7.677, 10.245, 4.923], [2.524, 13.433, 14.274], [2.161, 0.196, 12.279], [9.337, 12.208, 4.514], [5.81, 4.588, 6.209], [5.115, 7.864, 7.176], [11.203, 11.771, 11.165], [0.682, 2.214, 12.092], [1.491, 13.041, 10.593]], "Sb": [[3.117, 4.03, 7.82], [12.746, 3.295, 8.848], [2.959, 12.092, 8.615], [7.052, 12.221, 1.441], [4.468, 5.508, 10.386], [1.893, 4.684, 11.953], [11.568, 3.569, 11.54], [12.526, 13.637, 7.615], [14.316, 9.868, 3.43], [13.169, 2.51, 13.668], [8.379, 1.235, 3.182], [13.049, 9.006, 14.26], [9.741, 7.99, 10.665], [1.71, 2.349, 0.979], [10.605, 0.418, 4.839], [3.213, 4.782, 1.395], [8.978, 1.217, 7.138], [7.673, 3.5, 13.574], [4.425, 1.14, 11.188], [6.907, 9.567, 13.803], [9.44, 8.493, 0.248], [8.352, 13.065, 7.62], [12.259, 9.265, 11.36], [1.483, 5.442, 3.733], [7.634, 7.254, 2.161], [6.546, 2.038, 8.708], [0.885, 13.56, 3.804], [9.948, 0.453, 0.878]], "Te": [[6.743, 13.679, 3.925], [4.7, 6.744, 4.888], [8.386, 3.262, 10.427], [0.282, 1.516, 5.654], [9.867, 6.254, 13.115], [6.32, 3.325, 1.57], [12.556, 13.859, 12.067], [8.261, 4.224, 5.055], [6.027, 10.337, 7.004], [12.859, 7.431, 3.379], [2.879, 11.758, 4.786], [6.415, 9.23, 11.017], [4.366, 14.226, 1.326], [10.851, 6.207, 8.758], [7.251, 0.669, 13.689], [5.348, 7.277, 14.459], [4.264, 2.091, 4.553], [11.37, 3.218, 5.024], [2.934, 8.096, 8.746], [6.771, 6.193, 8.354], [0.668, 12.281, 1.117], [10.315, 3.305, 0.987], [10.021, 9.796, 8.152], [0.234, 11.088, 7.428], [14.434, 6.021, 10.597], [8.792, 7.821, 4.907], [9.758, 11.64, 1.927], [2.076, 8.578, 2.11], [5.965, 10.011, 2.822], [11.886, 11.063, 5.03], [4.863, 3.845, 12.732], [3.232, 14.538, 7.253], [3.99, 11.26, 13.736], [0.652, 10.794, 11.62], [9.054, 12.025, 12.59], [5.156, 12.892, 10.632], [12.528, 0.065, 2.463], [14.357, 6.477, 6.402]]}}, "structure_relaxed_by_dft": {"cubic_cell_side_angstrom": 14.718, "positions_angstrom": {"Ge": [[13.742, 4.992, 0.19], [10.74, 0.964, 11.146], [1.207, 5.795, 8.316], [3.243, 11.159, 1.898], [0.084, 1.87, 9.819], [14.388, 9.064, 9.254], [11.194, 1.197, 8.734], [1.258, 5.862, 14.352], [14.579, 3.988, 2.309], [2.473, 9.518, 12.423], [2.197, 3.435, 5.325], [2.712, 0.814, 2.866], [14.101, 14.238, 9.863], [4.522, 7.798, 12.232], [11.981, 6.82, 0.473], [1.452, 9.664, 5.629], [2.499, 1.691, 9.078], [10.775, 12.307, 8.853], [11.638, 8.666, 5.408], [8.646, 14.563, 11.77], [8.495, 4.624, 2.538], [13.392, 2.398, 3.712], [1.112, 8.346, 14.224], [12.609, 7.98, 7.676], [7.198, 14.311, 9.796], [7.806, 10.134, 5.051], [2.665, 13.53, 14.284], [2.174, 0.296, 12.348], [9.367, 12.201, 4.688], [5.744, 4.624, 6.224], [5.017, 7.908, 7.094], [11.307, 11.865, 11.248], [0.656, 2.296, 12.177], [1.418, 13.228, 10.736]], "Sb": [[3.173, 3.996, 7.784], [12.724, 3.438, 9.086], [2.884, 12.073, 8.853], [7.064, 12.149, 1.558], [4.373, 5.771, 10.379], [1.885, 4.725, 12.045], [11.474, 3.46, 11.765], [12.605, 13.861, 7.688], [14.435, 10.038, 3.424], [13.278, 2.581, 13.801], [8.381, 1.129, 3.263], [13.223, 9.121, 14.332], [9.886, 8.213, 10.737], [1.599, 2.395, 1.046], [10.675, 0.393, 4.866], [3.116, 4.883, 1.361], [9.006, 1.046, 7.203], [7.594, 3.666, 13.563], [4.378, 1.187, 11.107], [6.917, 9.476, 14.077], [9.59, 8.562, 0.257], [8.42, 13.031, 7.841], [12.502, 9.391, 11.424], [1.496, 5.552, 3.745], [7.849, 7.254, 2.207], [6.618, 1.996, 8.748], [1.016, 13.65, 3.882], [10.078, 0.56, 0.946]], "Te": [[6.815, 13.623, 4.033], [4.783, 6.752, 4.781], [8.331, 3.479, 10.321], [0.303, 1.638, 5.646], [9.972, 6.404, 13.124], [6.394, 3.468, 1.499], [12.651, 14.007, 12.129], [8.159, 4.108, 5.158], [6.119, 10.307, 7.096], [12.953, 7.617, 3.294], [2.998, 11.777, 4.781], [6.508, 9.206, 11.242], [4.443, 14.532, 1.188], [10.869, 6.333, 8.845], [7.423, 0.78, 13.882], [5.888, 6.907, 14.696], [4.294, 2.042, 4.556], [11.361, 3.185, 5.079], [2.789, 8.025, 8.633], [6.64, 6.266, 8.374], [0.829, 12.466, 1.176], [10.43, 3.382, 1.071], [10.259, 9.886, 8.126], [0.212, 11.21, 7.559], [14.53, 6.005, 10.56], [9.132, 7.812, 5.114], [9.805, 11.699, 2.094], [2.147, 8.654, 1.951], [6.087, 9.874, 2.948], [12.117, 11.192, 5.037], [4.843, 3.844, 12.693], [3.099, 14.475, 7.36], [4.028, 11.267, 13.779], [0.433, 11.344, 12.198], [9.094, 12.103, 12.626], [5.176, 13.067, 10.811], [12.733, 0.15, 2.493], [14.141, 5.969, 6.491]]}}, "run_times": ["melt and quench on a learned NEP in LAMMPS, and an anneal on PET-MAD-S 1.6, 6 runs (100 atoms): 1,034 to 1,207 s each on 4 vCPUs (AMD EPYC).", "r²SCAN+rVV10 relaxation in VASP, 5 runs (100 atoms): 682 to 1,267 s each on 16 vCPUs (AMD EPYC).", "r²SCAN response to a field in VASP, 2 runs (100 atoms): 3,055 to 3,245 s each on 16 vCPUs (AMD EPYC).", "r²SCAN+rVV10 force constants in VASP, 2 runs (100 atoms): 406 to 682 s each on 16 vCPUs (AMD EPYC, Intel Xeon).", "r²SCAN+rVV10 elastic constants in VASP, 5 runs (100 atoms): 821 to 2,198 s each on 16 vCPUs (AMD EPYC, Intel Xeon).", "HSE06 levels in VASP, 3 runs (100 atoms): 226 to 304 s each on 16 vCPUs (AMD EPYC, Intel Xeon).", "r²SCAN optical spectrum in VASP, 3 runs (100 atoms): 476 to 642 s each on 16 vCPUs (AMD EPYC).", "r²SCAN response to a field in VASP, with no result: 3,735 s on 16 vCPUs (Intel Xeon)."]}